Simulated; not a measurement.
{"formula": "MnReF6", "space_group": "R-3", "property": "magnetocrystalline anisotropy and orbital moments", "method": {"name": "r²SCAN with spin–orbit coupling, in the projected form, by second variation, without the spins' canting", "program": "dft", "known_error": "On insulators with first-row d³ or high-spin d⁵ ions in our tests, it missed the measured anisotropy by up to 0.35 meV per magnetic atom. On eight of those in the DFT code, second variation missed by up to 0.13 meV, which was half of that crystal's measured value, and gave the wrong sign for one with a tiny anisotropy. r²SCAN has no unique form for spins that can tilt. On 60 random magnets with small cells, in the DFT code but with older PAW data and coarser k-meshes, the spin–orbit part in its multicollinear form, which we trust less, differed from the projected form's by a median of 21%, and had the other sign for 6."}, "notes": ["In the calculated order, spins are opposed in all of the Mn–Re pairs at 3.85 Å and in none of the Mn–Mn pairs at 5.23 Å. The real crystal's pattern can be another.", "With so heavy an element, second variation can be a third off a self-consistent result.", "With 4d and 5d ions we have set three insulators against measurements, whose sizes are uncertain by a factor of two or three. For SrRu₂O₆ and NaOsO₃ r²SCAN gave the measured easy axis, but a smaller size, by up to about five times, or fifteen with canting left out. For (NH₄)₂ReF₆, with rubidium standing in for its ammonium, it gave about twice the size that a powder's susceptibility suggests, and the other sign.", "The anisotropy is for 0 K, and includes the dipolar energy. We haven't tested the orbital moments against measurements.", "The remaining notes are on the crystal's structure and ground state.", "With spin–orbit coupling a gap in r²SCAN+U is usually too narrow, so it needn't be nearer the real one than the gap without.", "The magnetic orders were compared without spin–orbit coupling, which is strong on Re, and can change which is lowest.", "r²SCAN+U can choose the wrong magnetic order, or give one to a crystal that really has none."], "caution": "The crystal's structure or ground state is in some doubt; see the notes after the results.", "structure": {"cell": {"a": 5.232, "c": 14.343}, "sites": [["Mn", "3a", 0, 0, 0], ["Re", "3b", 0, 0, 0.5], ["F", "18f", 0.0142, 0.3799, 0.2466]], "relaxed_in": "r²SCAN+U (U = 1.7 eV on Mn)", "starting_structure": "a calculated one, made by putting other elements into a structure from the Materials Project or the Crystallography Open Database and relaxing it with the learned potential PET-OMat"}, "values": {"anisotropy_constant_MJ_per_m3": -3.47, "anisotropy_energy_meV_per_magnetic_atom": -1.2, "easy_plane_at_right_angles_to": "c", "direction_is_clear_of_the_known_error": true, "field_that_turns_it_out_of_the_plane_T": 42, "spin_magnetisation_T": 0.21, "orbital_moments_μB": {"spins along c": {"Mn": 0.007, "Re": -0.193, "F": 0.007}, "spins along a": {"Mn": 0.006, "Re": -0.201, "F": 0.007}}}, "ground_state": {"method": "r²SCAN+U", "program": "dft", "energy_above_hull_meV_per_atom": 0, "magnetic_order": "ferrimagnetic"}, "notes_on_the_results": {"notes": ["Spin–orbit coupling is added to the collinear state by second variation. In r²SCAN the spin moments within atomic spheres are Mn 4.24, Re −1.47, F −0.04 μB. This calculation leaves out the U, so its moments and gap differ from the ground state's. The magnetic atoms are taken to be those of Mn and Re. Without spin–orbit coupling, and on a rough k-mesh, the gap is about 2.7 eV.", "The spins lie in the plane at right angles to c. Along c they cost 1.23 meV per magnetic atom more, so K = −3.47 MJ/m³.", "In meV per magnetic atom, the energy along a less that along c is made of −1.22 from spin–orbit coupling in second variation and −0.01 from the dipolar fields between the atoms (without a sample's shape). Half the change in each element's spin–orbit energy is Mn −0.01, Re −1.17, F −0.01. That splits what two elements cause together equally between them, and would add up to the first part if second order were exact.", "Orbital moments are means over a site's atoms, projected on orthogonalised (Löwdin) atomic orbitals, in second variation, and positive where parallel to the atom's spin.", "As a magnet it has no easy axis, and so no magnetic hardness.", "The dipolar part is summed over the spin density of the run without spin–orbit coupling. It leaves out each atom's field on itself, taking an atom to be all the points that lie nearest to it.", "In its projected form, r²SCAN sees the spin density only along the direction that is being tested, so a tilt of the spins away from that direction has no exchange field. Symmetry lets the spins cant when they lie along some of these directions. The projected form leaves out the energy of that canting, which can exceed the whole anisotropy, and reverse its sign. Second variation in the multicollinear form, which includes canting but can also give an ion a false anisotropy, above all one of spin ½, would make the whole energy along a less that along c −1.62 meV per magnetic atom, in place of −1.23.", "The finest k-mesh has 784 points, with a smearing of 0.05 eV. The directions are compared by their free energies at that smearing. The PAW data and the cutoff, of 627 eV, are the defaults of the DFT code.", "The remaining notes are on the crystal's structure and ground state.", "The crystal has moments on Re, which has no U, and in our tests on such compounds the gap in r²SCAN+U was typically a third of HSE06's."]}, "run_times": {"this_property": ["r²SCAN single point (8 atoms, 98 k-points, spin-polarised): 9 s on 4 vCPUs (Intel Xeon).", "NumPy and SciPy, dipolar sum over the spin density: 5 s on 4 vCPUs (Intel Xeon).", "r²SCAN single point with force-theorem magnetic anisotropy, continued from the converged state, 3 runs (8 atoms, 98 k-points, spin-polarised): from 22 s to 81 s (784-point k-mesh for the non-self-consistent bands) on 4 vCPUs (Intel Xeon), summing to 2.7 min.", "Together these used 12 vCPU-minutes."]}}